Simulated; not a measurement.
{"title": "Selective deposition: binding and first reactions of W(CO)₆ [hexacarbonyltungsten] on amorphous SiO₂ with 4.1 OH per nm²", "notation": "A star marks what is bound to the surface. CO is carbonyl.", "series": [{"series": "Selective deposition: W(CO)₆ [hexacarbonyltungsten] on each surface", "what_changes": "the surface"}, {"series": "Selective deposition: each precursor on amorphous SiO₂ with 4.1 OH per nm²", "what_changes": "the precursor"}], "method": {"slab": "The slab was cut from a glass that the learned potential PET-MAD-S 1.6 quenched from the melt, and that r²SCAN+rVV10 relaxed to zero stress. Its lower part is held, and the cut bonds there are capped with H or OH. That potential chose which silanols to condense, and annealed the top, and r²SCAN+rVV10 then chose among several forms. For this record DFT relaxed all but the 34 held atoms of the slab's 101 (Si₂₉H₁₂O₆₀), in a periodic cell of 12.05 by 12.04 Å at 91° (1.45 nm²) that is 32.5 Å high.", "dft": "Plane-wave PAW DFT, with a cutoff of 540 eV (around which the plane waves fade out), the Γ point alone, Gaussian smearing of 0.01 eV and a dipole correction. Each gas is one molecule in a box, at the same cutoff. Structures were converged on r²SCAN+rVV10's own forces, to 0.03 eV/Å unless a doubt says otherwise, by our optimiser, in which a learned potential only chooses the next point. Each energy is then a single point with a search for lower electronic states, magnetic ones included. The values in HSE06-D3(BJ), optB88-vdW, rev-vdW-DF2 and ωB97M-V are such single points on r²SCAN+rVV10's structures, and not those methods' own minima or saddles.", "search_for_poses": "Poses of the whole molecule were proposed by the learned potential PET-MAD-S 1.6.0 and another learned potential, from 240 starts and by brief heating. DFT relaxed 6 of the lowest. The bound state is the lowest that stayed whole, of those and of the reactions' own starts, and a lower one may exist.", "search_for_reactions": "The sorts of reaction were chosen by rule, from the molecule's groups and the face's sites. Each was searched with the potential PET-MAD (PET-MAD-S 1.6, learned from r²SCAN without spin), with D3(BJ) added, from many docked starts at a few sites of each kind and from the lowest poses, by climbing from half-made bonds and by driving them. A second search with a learned potential proposed further paths. DFT followed the likeliest paths of the likeliest sorts, going by their tops and by how firmly their products are held. A product is its own path's, and a lower one may lie at another site. A saddle has a negative curvature in DFT, and was followed down on both sides. No barrier was searched for between the gas, the bound state and a path's own start. A lower path, or another reaction altogether, may exist.", "warnings": "The optimiser's points go through the program's interface for dynamics, which can warn of a trajectory's energy whenever the search jumps to an unrelated structure. A real change of electronic state at a given structure shows against its single point, and is then listed as a doubt.", "states": "All of these are r²SCAN+rVV10's, unless a key names another method. An atom's number is its place in the cell, and a bonded neighbour is any atom within about 1.3 times the sum of the covalent radii, which at a saddle can be a mere contact. Energies count from the surface before the step, with any arriving gas far away. An imaginary wavenumber is from DFT's curvature along a direction that the optimiser's model gave, so its size is a lower limit. A slab's gap and edges are those of the whole thin slab at its k-points, surface states and underside included, so they aren't the material's own. Where a molecule has no bound empty level, its LUMO is a state of its box. The dipole is the whole cell's, and is positive where its positive end is on top. Lists of vibrations hold the other atoms still, and so can give a smaller imaginary one. Positions are those of the molecule and the atoms that hold it, with the vacuum along +z."}, "known_errors": ["This method's transition states missed our check against measurements: r²SCAN+rVV10 put 18 of 19, mostly of small molecules on silicon and metals, lower against the gas than experiments do, and was off by 0.38 eV on average (76% of their mean size, or 3.7 decades in a rate at 250 °C), and rev-vdW-DF2 by 0.30 eV (59%). A second check judged r²SCAN+rVV10's mean errors by pass marks that we fixed beforehand. Its measurements are mostly of small molecules, and its desorptions mostly of weakly bound ones, near 200 K. The 55 free-energy barriers to desorption from metals were 22% off, mostly too high, which passes, but is no better than guessing one value for all (rev-vdW-DF2 was 30% off, mostly too low, and misses). Without Au and Ag r²SCAN+rVV10's error is 32%, which would miss. The 31 on bare oxides and graphite were 18% off, which passes (rev-vdW-DF2 was 29% off, and misses). The 20 prefactors of desorption were 1.5 decades off, mostly too high, which only just passes, but is no better than guessing one value for all. The 16 free-energy barriers to a first reaction on metals were 26% off, mostly too low, which misses (rev-vdW-DF2 was 26% off, mostly too low, and misses). The 14 free-energy barriers to a layer's decomposition on metals were 51% off, mostly too high, which misses, and is no better than guessing one value for all (rev-vdW-DF2 was 50% off, and misses). The worst was four times too high, in a perfect layer that left its fragments no free site, and 3 more layers gave no value. The 10 chances that a precursor reacts at a collision were 4.2 decades off, too high in 8, which misses, and is no better than guessing one value for all (rev-vdW-DF2 was 4.0 decades off, too high in 8, and misses). About half of those references are our estimates from the dose that saturates a face, whereas the calculation is for its best site. The 12 chances that H₂ or CH₄ reacts at a collision with a metal were 1.6 decades off, too high in 12, which passes (rev-vdW-DF2 was 1.0 decades off, too high in 10, and passes). The 43 full layers' densities were 27% off, which misses. On metals the outcome was right for 42 of 43 molecules that react on heating, and 18 of 27 that leave whole, which misses. Another 5 of its slowest cases hadn't ended. No rate was checked for a precursor of Mo, Ru or Hf, on a native oxide, or for any precursor on a layer.", "In r²SCAN+rVV10, 39 bound states moved by 0.02 eV on average (1% of the binding), and by 0.2 eV at most. The tops of 34 fastest reactions moved by 0.11 eV (11% of the barrier): four were lower by 0.1 to 0.5 eV, and three were higher, the worst by 0.8 and 1.2 eV. Once a slower reaction's top fell by 0.5 eV, which made it the fastest. Both searches share their potentials and their rules for sites, so they can miss the same path.", "Outside the rates, energies are electronic ones, extrapolated to no smearing, with no zero-point, thermal or entropy terms and no spin–orbit coupling. They hold for this slab and coverage, and the slab's size wasn't varied for this case.", "The face is one ideal slab, without steps, defects or impurities other than any that its description names, and it carries one such molecule in each cell.", "These are calculated steps on ideal slabs, and no forecast of whether or where a film grows, even where the methods agree. A rule that we built on such steps called 22 of 50 published cases of selective deposition rightly (44%), where always saying “no selectivity” gets 25.", "The SiO₂ slab isn't in its lowest form. The values here count from the slab as it was prepared, unless they say otherwise."], "doubts": ["This is one patch of 1.5 nm² of one glass, whose sites differ from each other and from other patches'. It has strained small rings, and hollows about 5 Å deep."], "binding": {"value": {"quantity": "adsorption energy, which is negative where it binds. With its sign turned it's the barrier to desorption, if none lies in the way of adsorption", "eV": {"r²SCAN+rVV10": -0.77, "HSE06-D3(BJ)": -0.91, "optB88-vdW": -0.96, "rev-vdW-DF2": -0.64, "ωB97M-V": -0.79}, "agreement": "The slab's 5 methods with dispersion agree on the sign, and span 0.32 eV, or 42% of r²SCAN+rVV10's value."}, "relaxed_poses_above_the_lowest_in_r²SCAN+rVV10_eV": "0.00, 0.00, 0.00, 0.01, 0.03, 0.29. These are the relaxations' own energies, before any search for a lower magnetic state.", "held_by": "2 hydrogen bonds between its O and the face's H", "shortest_distances_Å": {"its O to the face's H": 1.9}, "states": {"the surface alone": {"bonded_neighbours_Å": {"H93": "O92 0.96", "H101": "O100 0.96"}, "bader_charges_e": {"H93": 0.61, "H101": 0.62}, "gap_eV": {"r²SCAN+rVV10": 6.22, "HSE06-D3(BJ)": 7.34}, "band_edges_from_the_vacuum_eV": {"r²SCAN+rVV10": {"highest_filled": -8.15, "lowest_empty": -1.93}, "HSE06-D3(BJ)": {"highest_filled": -9.09, "lowest_empty": -1.75}}, "dipole_e_Å": -0.49}, "the free molecule": {"bonded_neighbours_Å": {"W102": "C111 2.05, C109 2.05, C103 2.05, C113 2.05, C107 2.05, C105 2.05", "O104": "C103 1.14"}, "bader_charges_e": {"W102": 1.63, "O104": -1.17}, "homo_lumo_gap_eV": {"r²SCAN+rVV10": 3.86, "HSE06-D3(BJ)": 4.54}}, "the bound molecule": {"bonded_neighbours_Å": {"H93": "O92 0.96", "H101": "O100 0.96", "W102": "C103 2.00, C105 2.04, C109 2.04, C107 2.06, C111 2.06, C113 2.08", "O104": "C103 1.16"}, "bader_charges_e": {"H93": 0.62, "H101": 0.64, "W102": 1.64, "O104": -1.24, "sum over the atoms from the gas": 0.0}, "gap_eV": {"r²SCAN+rVV10": 3.61, "HSE06-D3(BJ)": 4.3}, "dipole_e_Å": -0.57}}, "vibrations": {"method": "r²SCAN+rVV10, harmonic, with imaginary wavenumbers written as negative", "moving_atoms": "C6H2O6W", "zero_point_energy_less_the_reactants_eV": 0.04, "wavenumbers_per_cm": [3739, 3626, 2170, 2089, 2076, 2049, 2043, 1920, 897, 809, 615, 610, 594, 550, 545, 532, 487, 484, 480, 475, 443, 434, 429, 390, 386, 382, 361, 360, 359, 262, 130, 109, 103, 98, 87, 83, 81, 76, 64, 45, 41, 36, 29, 22, 16]}, "positions_Å": "O92 23.21 12.80 15.73; H93 23.63 13.64 15.93; O100 22.94 17.40 15.84; H101 23.61 16.70 15.78; W102 27.69 16.37 16.84; C103 25.95 15.74 16.09; O104 24.93 15.35 15.69; C105 27.13 18.33 16.80; O106 26.82 19.43 16.84; C107 28.44 16.59 14.93; O108 28.80 16.76 13.86; C109 26.86 16.26 18.71; O110 26.37 16.21 19.74; C111 28.26 14.40 17.07; O112 28.51 13.31 17.28; C113 29.50 16.95 17.68; O114 30.48 17.26 18.18"}, "reactions": [{"sort": "loss of its CO to the gas", "equation": "W(CO)₆ → W(CO)₅* + CO", "reacting_bonds": {"where_the_path's_search_began": "at an OH bonded to one Si", "bonds_to_form": ["W102–O98"], "bonds_to_break": ["W102–C103"]}, "outcome": "One saddle was found on the path.", "values": [{"quantity": "barrier, from the bound molecule to the highest saddle", "eV": {"r²SCAN+rVV10": 1.35, "HSE06-D3(BJ)": 1.36, "optB88-vdW": 1.29, "rev-vdW-DF2": 1.36, "ωB97M-V": 1.2}, "agreement": "The slab's 5 methods with dispersion span 0.16 eV, or 12% of r²SCAN+rVV10's value."}, {"quantity": "energy of the highest saddle, from the reactants apart", "eV": {"r²SCAN+rVV10": 0.58, "HSE06-D3(BJ)": 0.44, "optB88-vdW": 0.33, "rev-vdW-DF2": 0.71, "ωB97M-V": 0.41}, "agreement": "The slab's 5 methods with dispersion agree on the sign, and span 0.38 eV, or 66% of r²SCAN+rVV10's value."}, {"quantity": "reaction energy with all the products on the surface, from the reactants apart", "eV": {"r²SCAN+rVV10": 0.3, "HSE06-D3(BJ)": 0.16, "optB88-vdW": 0.05, "rev-vdW-DF2": 0.46, "ωB97M-V": 0.06}, "agreement": "The slab's 5 methods with dispersion agree on the sign, and span 0.41 eV, or 137% of r²SCAN+rVV10's value."}, {"quantity": "reaction energy with the by-product in the gas, from the reactants apart", "eV": {"r²SCAN+rVV10": 0.41, "HSE06-D3(BJ)": 0.28, "optB88-vdW": 0.19, "rev-vdW-DF2": 0.54, "ωB97M-V": 0.17}, "agreement": "The slab's 5 methods with dispersion agree on the sign, and span 0.37 eV, or 90% of r²SCAN+rVV10's value."}, {"quantity": "desorption energy of the by-product, which includes the surface's relaxation afterwards, with no barrier searched for", "eV": {"r²SCAN+rVV10": 0.11, "HSE06-D3(BJ)": 0.12, "optB88-vdW": 0.13, "rev-vdW-DF2": 0.09, "ωB97M-V": 0.11}, "agreement": "The slab's 5 methods with dispersion agree on the sign, and span 0.04 eV, or 36% of r²SCAN+rVV10's value."}], "states": [{"state": "the path's start", "is": "a minimum", "energy_eV": -0.77, "lengths_Å": {"W102–O98": 3.93, "W102–C103": 2.08}, "bonded_neighbours_Å": {"O98": "H99 0.98, Si74 1.60", "W102": "C113 2.00, C111 2.04, C109 2.04, C107 2.06, C105 2.06, C103 2.08", "C103": "O104 1.14, W102 2.08"}, "bader_charges_e": {"O98": -1.49, "W102": 1.64, "C103": 0.95, "sum over the atoms from the gas": 0.0}, "gap_eV": {"r²SCAN+rVV10": 3.61, "HSE06-D3(BJ)": 4.3}, "dipole_e_Å": -0.56}, {"state": "the saddle", "is": "a saddle", "energy_eV": 0.58, "lengths_Å": {"W102–O98": 2.84, "W102–C103": 2.97}, "angles_deg": {"C103–W102–O98": 61}, "imaginary_wavenumber_per_cm": 94, "bonded_neighbours_Å": {"O98": "H99 0.98, Si74 1.63", "W102": "C113 1.90, C109 2.04, C107 2.05, C111 2.05, C105 2.06", "C103": "O104 1.13"}, "bader_charges_e": {"O98": -1.48, "W102": 1.64, "C103": 1.16}, "gap_eV": {"r²SCAN+rVV10": 2.7, "HSE06-D3(BJ)": 3.39}, "dipole_e_Å": -0.61}, {"state": "the path's end", "is": "a minimum", "energy_eV": 0.3, "lengths_Å": {"W102–O98": 2.41, "W102–C103": 4.69}, "bonded_neighbours_Å": {"O98": "H99 0.99, Si74 1.65, W102 2.41", "W102": "C113 1.92, C107 2.03, C111 2.04, C109 2.05, C105 2.05, O98 2.41", "C103": "O104 1.13"}, "bader_charges_e": {"O98": -1.47, "W102": 1.65, "C103": 1.2}, "gap_eV": {"r²SCAN+rVV10": 2.95, "HSE06-D3(BJ)": 3.64}, "dipole_e_Å": -0.64}, {"state": "the surface after the step", "is": "a minimum", "lengths_Å": {"W102–O98": 2.41}, "bonded_neighbours_Å": {"O98": "H99 0.99, Si74 1.65, W102 2.41", "W102": "C113 1.92, C107 2.02, C111 2.04, C105 2.05, C109 2.06, O98 2.41"}, "bader_charges_e": {"O98": -1.48, "W102": 1.65}, "gap_eV": {"r²SCAN+rVV10": 2.94, "HSE06-D3(BJ)": 3.62}, "band_edges_from_the_vacuum_eV": {"r²SCAN+rVV10": {"highest_filled": -6.22, "lowest_empty": -3.27}, "HSE06-D3(BJ)": {"highest_filled": -6.54, "lowest_empty": -2.92}}, "dipole_e_Å": -0.66}, {"state": "the leaving gas", "is": "a molecule of CO", "bonded_neighbours_Å": {"C103": "O104 1.13"}, "bader_charges_e": {"C103": 1.21}, "homo_lumo_gap_eV": {"r²SCAN+rVV10": 7.82, "HSE06-D3(BJ)": 9.19}}], "vibrations_at_its_top": {"method": "r²SCAN+rVV10, harmonic, with imaginary wavenumbers written as negative", "moving_atoms": "C6H2O7W", "zero_point_energy_less_the_reactants_eV": -0.01, "wavenumbers_per_cm": [3503, 3386, 2170, 2132, 2057, 2029, 2019, 1847, 1066, 958, 812, 740, 617, 609, 605, 570, 569, 557, 546, 539, 484, 440, 427, 410, 403, 384, 371, 361, 306, 248, 226, 170, 158, 140, 113, 106, 99, 82, 77, 73, 62, 55, 51, 44, 32, 28, 23, -96]}, "positions_Å": {"the saddle": "Si74 7.39 1.89 14.87; O98 6.97 2.84 16.12; H99 7.44 3.71 16.09; W102 4.26 3.65 16.31; C103 6.35 5.20 17.75; O104 6.42 6.03 18.52; C105 4.25 1.66 16.84; O106 4.14 0.58 17.18; C107 4.40 3.24 14.31; O108 4.33 3.04 13.19; C109 3.81 4.05 18.27; O110 3.43 4.27 19.32; C111 4.18 5.65 15.87; O112 4.05 6.77 15.66; C113 2.38 3.54 16.06; O114 1.22 3.43 15.90", "the surface after the step": "Si74 7.42 1.90 14.84; O98 6.88 2.89 16.04; H99 7.36 3.76 16.02; W102 4.51 3.32 15.95; C105 4.21 1.49 16.84; O106 3.95 0.50 17.35; C107 4.43 2.56 14.08; O108 4.41 2.19 12.99; C109 4.65 4.22 17.79; O110 4.69 4.75 18.81; C111 4.65 5.14 15.03; O112 4.61 6.14 14.47; C113 2.59 3.51 15.93; O114 1.42 3.57 15.92"}}], "rates": {"about": "Rates are by transition-state theory, from each named method's energies on r²SCAN+rVV10's structures, with a value for each temperature. The spread is the range of the methods' logarithms. rev-vdW-DF2 and optB88-vdW are close kin, so their agreement shows little. Gases are ideal, with their translation, rigid rotation, symmetry number and spin. Calculated vibrations are r²SCAN+rVV10's harmonic ones, of the whole molecule and of the surface's light atoms that it engages. A small imaginary one counts as real, and any under 50 cm⁻¹ is raised to that. Every site is taken to cover 0.2 nm², to match the calculated one, to ignore its neighbours and to trap each molecule that strikes it while it's empty. Desorption follows from that by detailed balance. “At once” marks a constant over kT/h, about 10¹³ s⁻¹, where this theory fails and no spread is given. A reaction's rate is how fast an unreacted site is converted for good, if that were its only reaction. A product can fall back until its by-product leaves, or until a further step uses it up, which is assumed to take a second. Only the time that a site spends unreacted is counted, so a rate can exceed that step's. The rate includes the wait for a molecule, so it can't exceed the collisions, and methods that all reach that limit may still differ on the barrier. Tunnelling, other conformers and a weakly bound molecule's free gliding are left out, so the spread isn't the whole error. These are single steps on an ideal face, and not rates of growth.", "celsius": [150, 250, 350, 450], "gas_pressure_Pa": 10, "log10_collisions_with_a_site_per_second": [4.1, 4.1, 4.1, 4.0], "the_whole_molecule": {"vibrations": "calculated", "entropy_of_adsorption_J_per_mol_K_at_250_C_and_1_bar": -188, "desorption": {"log10_prefactor_per_second_at_250_C": 17.7, "arrhenius_activation_energy_eV_at_250_C": {"r²SCAN+rVV10": 0.66, "rev-vdW-DF2": 0.53, "optB88-vdW": 0.85, "HSE06-D3(BJ)": 0.8, "ωB97M-V": 0.68}, "log10_rate_constant_per_second": {"r²SCAN+rVV10": [9.9, 11.4, 12.4, 13.1], "rev-vdW-DF2": [11.3, 12.5, "at once", "at once"], "optB88-vdW": [7.5, 9.5, 10.8, 11.7], "HSE06-D3(BJ)": [8.1, 9.9, 11.2, 12.0], "ωB97M-V": [9.5, 11.1, 12.1, 12.9], "spread": [3.8, 3.0, null, null]}}, "log10_share_of_sites_taken_if_it_did_not_react": {"r²SCAN+rVV10": [-5.7, -7.3, -8.3, -9.1], "rev-vdW-DF2": [-7.2, -8.5, -9.3, -9.9], "optB88-vdW": [-3.4, -5.4, -6.7, -7.7], "HSE06-D3(BJ)": [-3.9, -5.8, -7.1, -8.0], "ωB97M-V": [-5.4, -7.0, -8.1, -8.9], "spread": [3.8, 3.1, 2.6, 2.2]}}, "reactions": [{"equation": "W(CO)₆ → W(CO)₅* + CO", "vibrations": "calculated", "over_its_transition_state_from_the_bound_molecule": {"log10_prefactor_per_second_at_250_C": 13.2, "arrhenius_activation_energy_eV_at_250_C": {"r²SCAN+rVV10": 1.33, "rev-vdW-DF2": 1.34, "optB88-vdW": 1.28, "HSE06-D3(BJ)": 1.34, "ωB97M-V": 1.19}, "log10_rate_constant_per_second": {"r²SCAN+rVV10": [-2.6, 0.4, 2.5, 4.0], "rev-vdW-DF2": [-2.7, 0.3, 2.4, 3.9], "optB88-vdW": [-1.9, 1.0, 2.9, 4.4], "HSE06-D3(BJ)": [-2.7, 0.3, 2.4, 3.9], "ωB97M-V": [-0.9, 1.8, 3.7, 5.0], "spread": [1.8, 1.5, 1.3, 1.1]}}, "log10_reverse_rate_constant_per_second": {"r²SCAN+rVV10": [8.2, 8.8, 9.3, 9.6], "rev-vdW-DF2": [8.5, 9.1, 9.5, 9.8], "optB88-vdW": [8.3, 8.9, 9.4, 9.7], "HSE06-D3(BJ)": [8.2, 8.9, 9.3, 9.6], "ωB97M-V": [7.4, 8.2, 8.8, 9.1], "spread": [1.1, 0.9, 0.7, 0.7]}, "desorption_of_its_by_product": "at once", "log10_chance_that_a_colliding_molecule_reacts_before_it_leaves": {"r²SCAN+rVV10": [-12.5, -11.0, -9.9, -9.1], "rev-vdW-DF2": [-14.0, -12.2, -10.9, -10.0], "optB88-vdW": [-9.5, -8.5, -7.9, -7.3], "HSE06-D3(BJ)": [-10.8, -9.6, -8.8, -8.1], "ωB97M-V": [-10.4, -9.3, -8.5, -7.9], "spread": [4.5, 3.7, 3.0, 2.7]}, "log10_rate_per_site_per_second": {"r²SCAN+rVV10": [-8.3, -6.9, -5.8, -5.1], "rev-vdW-DF2": [-9.9, -8.1, -6.9, -6.0], "optB88-vdW": [-5.3, -4.4, -3.8, -3.3], "HSE06-D3(BJ)": [-6.7, -5.5, -4.7, -4.1], "ωB97M-V": [-6.3, -5.2, -4.4, -3.9], "spread": [4.6, 3.7, 3.1, 2.7]}}]}, "run_times": ["placing of the adsorbate's starts, by geometry alone: 2 s on 4 vCPUs (AMD EPYC).", "relaxations with a learned potential, and not DFT, 2 runs (114 atoms): 2 to 74 s each on one shared H100.", "anneals by molecular dynamics, and relaxations with a learned potential, and not DFT, 2 runs (112 to 114 atoms): 52 to 59 s each on one shared H100.", "search for poses with the learned potential PET-MAD-S 1.6.0 and D3 (114 atoms): 1,479 s on 16 vCPUs (AMD EPYC).", "r²SCAN+rVV10 relaxation, with the learned potential PET-MAD choosing the steps, 11 runs (101 to 114 atoms): 36 to 648 s each on 16 vCPUs (AMD EPYC, Intel Xeon).", "r²SCAN+rVV10 single point, with a search for lower electronic states, 9 runs (101 to 114 atoms): 47 to 269 s each on 16 vCPUs (AMD EPYC, Intel Xeon).", "r²SCAN+rVV10 relaxation of a molecule in the DFT code, with the learned potential PET-MAD choosing the steps, 2 runs (2 to 13 atoms): 36 to 50 s each on 8 vCPUs (AMD EPYC, Intel Xeon).", "r²SCAN+rVV10 single point of a molecule in the DFT code, with a search for lower electronic states, 2 runs (2 to 13 atoms): 41 to 44 s each on 8 vCPUs (AMD EPYC, Intel Xeon).", "search for the step's paths with the learned potential PET-MAD and D3(BJ) (114 atoms): 3,042 s on 16 vCPUs (AMD EPYC).", "first guesses at the step's saddles with the learned potential PET-MAD and D3(BJ) (114 atoms): 292 s on 16 vCPUs (Intel Xeon).", "searches for saddles and their ends with a learned potential, and not DFT, 3 runs (114 atoms): 68 to 399 s each on one shared H100.", "turning groups about their bonds, with no energies: 3 s on 4 vCPUs (AMD EPYC).", "checks of the proposed structures with the learned potential PET-MAD and D3(BJ) (114 atoms): 175 s on 8 vCPUs (Intel Xeon).", "r²SCAN+rVV10 search for saddles and their ends in the DFT code, with the learned potential PET-MAD choosing the steps (114 atoms): 2,225 s on 32 vCPUs (Intel Xeon).", "rev-vdW-DF2 single point of a molecule in the DFT code, with a search for lower electronic states, 2 runs (2 to 13 atoms): 24 to 37 s each on 8 vCPUs (AMD EPYC, Intel Xeon).", "optB88-vdW single point of a molecule in the DFT code, with a search for lower electronic states, 2 runs (2 to 13 atoms): 25 to 37 s each on 8 vCPUs (AMD EPYC, Intel Xeon).", "HSE06-D3(BJ) single point of a molecule in the DFT code, with a search for lower electronic states (13 atoms): 11 s on one H200.", "ωB97M-V single point of a molecule in the DFT code, with a search for lower electronic states (13 atoms): 20 s on one H200.", "HSE06-D3(BJ) single point of a molecule in the DFT code, with a search for lower electronic states (2 atoms): 29 s on 8 vCPUs (Intel Xeon).", "ωB97M-V single point of a molecule in the DFT code, with a search for lower electronic states (2 atoms): 86 s on 8 vCPUs (Intel Xeon).", "rev-vdW-DF2 single point, with a search for lower electronic states, 2 runs (101 to 114 atoms): 30 to 112 s each on 16 vCPUs (AMD EPYC, Intel Xeon).", "optB88-vdW single point, with a search for lower electronic states, 2 runs (101 to 114 atoms): 29 to 47 s each on 16 vCPUs (AMD EPYC).", "HSE06-D3(BJ) single point, with a search for lower electronic states (101 atoms): 13 s on one H200.", "ωB97M-V single point, with a search for lower electronic states (101 atoms): 31 s on one H200.", "rev-vdW-DF2 single points on 4 structures in the DFT code, with a search for lower electronic states (114 atoms): 764 s on 16 vCPUs (Intel Xeon).", "optB88-vdW single points on 4 structures in the DFT code, with a search for lower electronic states (114 atoms): 484 s on 16 vCPUs (Intel Xeon).", "HSE06-D3(BJ) single points on 4 structures in the DFT code, with a search for lower electronic states (114 atoms): 2,161 s on 16 vCPUs (Intel Xeon).", "ωB97M-V single points on 4 structures in the DFT code, with a search for lower electronic states (114 atoms): 2,948 s on 16 vCPUs (AMD EPYC).", "r²SCAN+rVV10 force constants by finite differences in the DFT code, 9 runs (101 to 114 atoms): 98 to 1,381 s each on 16 vCPUs (AMD EPYC, Intel Xeon).", "r²SCAN+rVV10 force constants by finite differences in the DFT code, 2 runs (2 to 13 atoms): 105 to 1,566 s each on 8 vCPUs (Intel Xeon).", "HSE06-D3(BJ) single point, with a search for lower electronic states (114 atoms): 226 s on 16 vCPUs (AMD EPYC).", "ωB97M-V single point, with a search for lower electronic states (114 atoms): 1,730 s on 16 vCPUs (Intel Xeon)."]}